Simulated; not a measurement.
{"formula": "YSc2S3", "space_group": "Immm", "property": "orbital make-up of the electronic states", "method": {"name": "r²SCAN, with Löwdin's projections of the states", "program": "our DFT code", "known_error": "In our tests on 61 crystals, our DFT code and VASP agreed within 0.05 eV on a centre and 1 point on a share nine times in ten, but another choice of orbitals often changes a share by 10 to 60% of itself, and typically moves a centre by 0.1 eV, or by 0.3 for an early metal's d and 0.7 for a metal's p."}, "notes": ["Our DFT code projects the states on free atoms' orbitals, made orthogonal by Löwdin's method, and our own script averages over energy, so counts and shares are approximate.", "A shell's centre is the mean energy of the middle 80% of its filled states, over all its element's atoms, and its marks are the means around their 10% and 90% points. Its count includes its share of the bonds, so a formally empty shell has one too.", "Energies are from the Fermi level, and states are counted down to −17 eV. A shell may have gaps between its marks, so its centre is a mean and needn't be a level. Weight in a distant band can pull a mark far out, and the centre too.", "Densities of states are of both spins, and are converged to about 5%, except beside narrow peaks and in dips. Those at the Fermi level are averaged over about 0.1 eV, so beside a steep edge they take in its tail.", "The rest of the states lies in shells that aren't named, such as most elements' outer s, or in no orbital, as between the atoms. Most metals' empty p shells aren't projected on, so their neighbours' counts and shares take in part of that weight.", "The d shells of Y and Sc are wide enough to take in part of the neighbours' states, so their weight in the filled states and at the Fermi level can be too high."], "caution": "The crystal's structure or ground state is in some doubt; see the notes after the results.", "structure": {"cell": {"a": 3.759, "b": 5.336, "c": 11.284}, "sites": [["Y", "2a", 0, 0, 0], ["Sc", "4i", 0, 0, 0.3383], ["S", "2d", 0.5, 0, 0.5], ["S", "4j", 0.5, 0, 0.1763]], "relaxed_in": "r²SCAN", "starting_structure": "a calculated one from the Alexandria database"}, "values": {"filled_shells": {"Y 4d": {"electrons_per_atom": 2.3, "centre_eV": null, "lower_mark_eV": null, "upper_mark_eV": -0.4}, "Sc 3d": {"electrons_per_atom": 2.0, "centre_eV": -3.46, "lower_mark_eV": null, "upper_mark_eV": -0.2}, "S 3p": {"electrons_per_atom": 4.7, "centre_eV": -5.62, "lower_mark_eV": -6.9, "upper_mark_eV": -4.6}}, "states_at_the_fermi_level_per_eV_per_atom": 0.49, "mean_states_per_eV_per_atom_in_ranges_from_the_fermi_level": {"−1.5 to 0 eV": 0.3, "−0.3 to 0 eV": 0.46, "0 to 0.3 eV": 0.57, "0 to 1.5 eV": 0.91}, "shares_at_the_fermi_level_percent": {"Sc 3d": 62, "Y 4d": 23, "S 3p": 7, "the rest": 8}, "states_at_the_fermi_level_per_eV_per_atom_of_its_element": {"Y 4d": 0.67, "Sc 3d": 0.92, "S 3p": 0.068}}, "ground_state": {"method": "r²SCAN", "program": "our DFT code", "energy_above_hull_meV_per_atom": 31, "magnetic_order": "none"}, "notes_on_the_results": {"notes": ["Part of Y 4d lies far down, among the s bands, which pull its lower mark down to −12.6 eV, and can pull its centre too, which comes out at −4.60 eV, so neither is given as a value.", "Part of Sc 3d lies far down, among the s bands, which pull its lower mark down to −9.6 eV, so that isn't given as a value.", "Within 1.5 eV of the Fermi level the density of states, per eV and atom and averaged over about 0.1 eV, is highest (1.60) at the upper end of that range. Within 1.5 eV of the Fermi level it is lowest (0.14) at the lower end of that range.", "The remaining notes are on the crystal's structure and ground state.", "Another structure of this formula, one from OQMD in space group P-3m1, lies 9 meV per atom below the crystal."]}, "run_times": {"this_property": ["Our DFT code, r²SCAN single point with density of states (6 atoms, 10×10×10 k-mesh, 18×18×18 k-mesh for the density of states): 26 s on 16 vCPUs (Intel Xeon)."]}}